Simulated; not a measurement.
{"formula": "GdIrSi", "space_group": "Pnma", "property": "plasma frequency and Fermi velocity", "method": {"name": "r²SCAN", "program": "The DFT code and BoltzTraP2 26.3.1", "known_error": "In our tests on 28 metals, its plasma frequencies missed the measured ones by 13% in the median and were mostly too high, most of all in the magnets Fe and FeSn, at 1.7 and 2.6 times the measured."}, "notes": ["BoltzTraP2 interpolated the bands from 400 irreducible k-points. The sums over the Fermi surface are at 300 K, without spin–orbit coupling. The plasma frequency is Drude's, unscreened. All electrons are taken to have one mean free path λ, which isn't calculated. Correlations that make electrons heavier are left out.", "These are the figures of the magnetic order that is given, and can change much with that order.", "The remaining notes are on the crystal's structure and ground state.", "r²SCAN can choose the wrong magnetic order in a metal."], "caution": "The crystal's structure or ground state is in some doubt; see the notes after the results.", "structure": {"cell": {"a": 7.021, "b": 4.288, "c": 7.24}, "sites": [["Gd", "4c", 0.0077, 0.25, 0.1808], ["Ir", "4c", 0.3498, 0.25, 0.9298], ["Si", "4c", 0.1962, 0.25, 0.61]], "relaxed_in": "r²SCAN", "starting_structure": "a calculated one from the Open Quantum Materials Database"}, "values": {"plasma_frequency_eV": 2.53, "rms_fermi_velocity_1e5_m_per_s": 3.75, "resistivity_times_mean_free_path_1e-16_ohm_m2": 30.7, "lowest_plasma_frequency_eV": 2.33, "highest_plasma_frequency_eV": 2.68, "resistivity_times_mean_free_path_along_best_axis_1e-16_ohm_m2": 27.4, "resistivity_times_mean_free_path_along_worst_axis_1e-16_ohm_m2": 33.8, "spin_polarisation_of_current_percent": 26}, "ground_state": {"method": "r²SCAN", "program": "dft", "energy_above_hull_meV_per_atom": 10, "magnetic_order": "ferromagnetic", "kind_of_order_is_decided_in_this_method": false}, "notes_on_the_results": {"notes": ["The plasma frequency is 2.68 eV along b, 2.58 along c and 2.33 along a, with a root mean square of 2.53.", "The resistivity times λ is 27.4 × 10⁻¹⁶ Ω m² along b, 31.7 along c and 33.8 along a, with a harmonic mean of 30.7.", "The mean plasma frequency is 2.01 eV for the majority spin and 1.54 eV for the minority spin, which add in squares. In these sums the two spins have 0.19 and 0.13 states per eV and atom, with root-mean-square velocities of 3.83 and 3.63 × 10⁵ m/s. With one relaxation time, the current's spin polarisation is 26%, in favour of the majority spin.", "The remaining notes are on the crystal's structure and ground state.", "Learned potentials relaxed some other structures of this formula and put them higher, and DFT didn't calculate them, so one may still be lower.", "The magnetic order is undecided, since the lowest states are too close to rank with confidence."]}, "run_times": {"this_property": ["r²SCAN single point with band energies, 6 runs (12 atoms, 432 k-points, spin-polarised): from 25 s (bands at 200 k-points) to 52 s (bands at 320 k-points) on 16 vCPUs (AMD EPYC), summing to 3.6 min.", "BoltzTraP2, band interpolation and Boltzmann transport, 3 runs (12 atoms, 12 bands): from 4 s (168 irreducible k-points) to 5 s (72 irreducible k-points) on 4 vCPUs, summing to 13 s.", "Together these used 58 vCPU-minutes."]}}